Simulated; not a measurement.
{"material": "amorphous As₃₉Te₃₄S₂₇", "family": "infrared chalcogenide glasses", "design": {"base": "As", "second": "S", "second_percent": 27, "third": "Te", "third_percent": 34, "fourth": null, "fourth_percent": 0}, "nominal_atomic_percent": {"As": 39.0, "S": 27.0, "Te": 34.0}, "method": "A learned potential (a NEP) cooled 6 melts of about 100 atoms (starting temperature 1200 K) at 0.7 K/ps, under 0.3 GPa, and another, PET-MAD, annealed them. r²SCAN+rVV10 then relaxed each glass's atoms and volume at 0 K. The melts were cooled under a load, which was chosen to bring six trial glasses near their measured densities. So fast a quench leaves more disorder than a real glass has, and the composition may really crystallise or unmix. VASP then calculated the cells in r²SCAN+rVV10 at one k-point, without spin. A cell counts as relaxed if no force is over 0.15 eV/Å. A learned potential proposes how the ions follow a strain or a field, and directions in which it slides are pinned. That can leave one cell's modulus a fifth too high. The moduli are Voigt's averages, an upper bound. Neighbours are counted within 0.4 Å of the sum of their covalent radii but not across four-membered rings, and their means are over the atoms. The mean bond length averages each kind of bond's median. The formation energy is from the elements' crystals and molecules, whose runs had their own cutoff and k-meshes, with no correction. The electrons' responses are plain r²SCAN's. The spectrum is of independent electrons on a finer mesh, with the empty bands raised by HSE06's shift. Tauc's line is fitted where α is 100,000 to 400,000 per cm. The index is at 1550 nm, from that spectrum alone. The index leaves out the defects' absorption, below the Tauc gap or under 0.25 eV in r²SCAN. A nearly gapless cell's index can be a fifth from the others'.", "check_against_measurements": {"summary": "Against measurements on chalcogenide films and glasses, this method's mean error, and its root-mean-square error in a change, were: density 3% low and 4% (32 cases, and 1 with no value); Young's modulus 14% low and 20% (32 cases); index 7% high and 11% (18 cases); dielectric constant κ 4% high and 24% (8 cases, and 2 with no value); Tauc gap 22% low and 29% (27 cases). Over amorphous materials of all sorts, they were 1% high and 2% for 50 bond lengths, and 1% high and 13% for 53 coordination numbers. Between like materials the Tauc gap did no better than predicting no change. There were too few cases to judge dielectric constant κ. No formation energy or thermal conductivity was compared.", "properties": {"density": {"bar": "met", "least_change_taken_as_resolved": "10%"}, "Young's modulus": {"bar": "missed, with an error in a change of 20%, against a bar of 13% and 44% for predicting no change", "least_change_taken_as_resolved": "22%"}, "refractive index": {"bar": "missed, with an error in a change of 11%, against a bar of 3.5% and 22% for predicting no change", "least_change_taken_as_resolved": "13%"}, "mean bond length": {"bar": "missed, with an error in a change of 2.7% among films, against a bar of 2% and 22% for predicting no change", "least_change_taken_as_resolved": "4%"}, "mean coordination number": {"bar": "missed, with an error in a change of 13% (15% among films), against a bar of 10% and 69% for predicting no change", "least_change_taken_as_resolved": "17%"}}, "failed": {"Tauc gap, between like materials": "an error in a change of 29%, against a bar of 9% and 24% for predicting no change"}}, "remarks": ["Tauc's line is fitted to the cells' mean r²SCAN spectrum of independent electrons, raised by that much, where α is 100,000 to 400,000 cm⁻¹."], "density_g_per_cm3": {"mean": 4.509, "standard_error": 0.037, "cells": 6}, "youngs_modulus_gpa": {"mean": 18.027, "standard_error": 1.019, "cells": 6}, "refractive_index": {"mean": 3.569, "standard_error": 0.035, "cells": 4}, "tauc_gap_ev": {"mean": 0.983, "standard_error": 0.043, "cells": 4}, "mean_coordination": {"mean": 2.427, "standard_error": 0.014, "cells": 6}, "mean_bond_length_angstrom": {"mean": 2.492, "standard_error": 0.003, "cells": 6}, "formation_energy_ev_per_atom": {"mean": 0.035, "standard_error": 0.002, "cells": 6}, "reuss_lower_bound_on_youngs_modulus_gpa": 16.194, "neighbours": {"As": {"As": {"number": 0.615, "median_distance_angstrom": 2.509}, "S": {"number": 1.363, "median_distance_angstrom": 2.279}, "Te": {"number": 1.038, "median_distance_angstrom": 2.653}}, "S": {"As": {"number": 1.969, "median_distance_angstrom": 2.279}, "Te": {"number": 0.031, "median_distance_angstrom": 2.437}}, "Te": {"As": {"number": 1.191, "median_distance_angstrom": 2.653}, "S": {"number": 0.025, "median_distance_angstrom": 2.437}, "Te": {"number": 0.873, "median_distance_angstrom": 2.803}}}, "spectrum": {"note": "Near and below the gap it includes the defect states that so fast a quench leaves.", "photon_energy_ev": [0.5, 1.0, 1.5, 2.0, 2.5, 3.0, 3.5, 4.0], "epsilon_2": [3.571, 3.057, 4.398, 8.559, 11.382, 12.139, 11.655, 10.668]}, "notes_on_the_results": {"remarks": ["Cell 2 gave no response to a field. Its gap in r²SCAN is under 0.25 eV, which is too narrow for a finite field.", "Cell 3 gave no response to a field. Its Born charges missed their sum rule by over 0.1 e an atom, as a stalled run's can, and it is left out.", "Cell 4 gave no response to a field. The electrons didn't reach self-consistency.", "HSE06's highest filled and lowest empty levels at Γ, which may be a defect's, lie 1.17, 0.27, 0.80, 1.36 eV apart in the cells. It puts the six levels on each side of the gap 0.39 eV further apart, on average, than r²SCAN does.", "The cells' own indices are 3.641, 3.563, 3.598, 3.473, and those cells' mean density is 4.522 g/cm³."]}, "run_times": ["melt and quench on a learned NEP in LAMMPS, and an anneal on PET-MAD-S 1.6, 6 runs (97 to 103 atoms): 1,058 to 1,475 s each on 4 vCPUs (AMD EPYC).", "r²SCAN+rVV10 relaxation in VASP, 6 runs (97 to 103 atoms): 877 to 2,778 s each on 16 vCPUs (AMD EPYC).", "r²SCAN response to a field in VASP, 2 runs (97 atoms): 3,555 to 9,078 s each on 16 vCPUs (AMD EPYC).", "r²SCAN+rVV10 force constants in VASP (97 atoms): 652 s on 16 vCPUs (AMD EPYC).", "r²SCAN+rVV10 elastic constants in VASP, 6 runs (97 to 103 atoms): 697 to 2,012 s each on 16 vCPUs (AMD EPYC, Intel Xeon).", "HSE06 levels in VASP, 4 runs (97 to 103 atoms): 262 to 375 s each on 16 vCPUs (AMD EPYC, Intel Xeon).", "r²SCAN optical spectrum in VASP, 4 runs (97 to 103 atoms): 617 to 1,467 s each on 16 vCPUs (AMD EPYC).", "r²SCAN response to a field in VASP, with no result, 2 runs: 89 to 8,103 s each on 16 vCPUs (AMD EPYC, Intel Xeon)."]}